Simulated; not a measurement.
{"formula": "Cs2BiF6", "space_group": "Fm-3m", "property": "refractive index and optical absorption", "method": {"name": "r²SCAN by independent particles, moved to HSE06's gap, without excitons, local fields, phonons or spin–orbit coupling", "program": "dft", "known_error": "We have no test on magnets, and in our tests on 54 other crystals with direct gaps over 1.2 eV, it missed the refractive index measured below the gap by 3% on average."}, "notes": ["The onsets share the error of HSE06's gap. We have no test on such magnets, and in our tests on 44 magnetic insulators of 3d metals HSE06 missed the measured gap by 0.7 eV on average.", "The remaining notes are on the crystal's structure and ground state.", "r²SCAN can choose the wrong magnetic order, or give one to a crystal that really has none."], "caution": "Some of these results are doubtful; see the notes after them.", "values": {"refractive_index_at_long_wavelengths": 1.59, "electronic_permittivity": 2.54, "refractive_index_at_589_nm": 1.51, "abbe_number": null, "onset_of_direct_absorption_at_1_per_μm_eV": 1.66, "onset_above_band_gap_eV": 0.17, "onset_of_direct_absorption_at_10_per_μm_eV": 1.66, "direct_absorption_at_589_nm_per_μm": 0, "efficiency_of_an_ideal_solar_cell_0.5_μm_thick_by_direct_absorption_percent": 3.4}, "structure": {"cell": {"a": 9.33}, "sites": [["Cs", "8c", 0.25, 0.25, 0.25], ["Bi", "4a", 0, 0, 0], ["F", "24e", 0.2284, 0, 0]], "relaxed_in": "r²SCAN", "starting_structure": "a calculated one from the Alexandria database"}, "ground_state": {"method": "r²SCAN", "program": "dft", "energy_above_hull_meV_per_atom": 60, "magnetic_order": "antiferromagnetic"}, "notes_on_the_results": {"notes": ["Every transition is moved up by 0.92 eV, which makes the least direct gap 1.66 eV, as in HSE06. The band gap in HSE06 is 1.48 eV, and without phonons nothing is absorbed between the two.", "The figures along and across the crystal's axes are averaged over magnetic domains, but a difference between polarisations, such as a birefringence, is a single domain's, and may come mostly from its magnetic order.", "The transition across r²SCAN's least direct gap is weak: its Kane energy 2|p|²/m is 0.08 eV, as a mean over polarisations. No transition at that point up to 3.0 eV higher has a mean Kane energy of 1 eV.", "Up to 9 eV, the mean ε₂, smoothed by 0.1 eV, has peaks of 1.2 at 1.7 eV, 1.9 at 4.6 eV, 4.1 at 6.4 eV and 1.6 at 7.1 eV.", "The mean index rises by 0.1485 from 656 to 486 nm, for an Abbe number of 3.4, which doesn't count, since the crystal absorbs at or near those wavelengths.", "The mean indices, the absorption, its onsets and the efficiency are from n and k averaged over the three principal polarisations, whose permittivities are the eigenvalues of the complex tensor. The electronic permittivity is the mean of those eigenvalues in the static limit, and so needn't be the mean index squared.", "Sunlight (AM1.5G) offers 29.6 mA/cm² above the band gap of 1.48 eV, of which a film 500 nm thick on a mirror, with no reflection at its front, absorbs 3.3 by direct transitions. With only the radiative loss of a perfect absorber with that gap, a film's efficiency would be 3.4%. That is as uncertain as the absorption near the edge.", "At photon energies where a polarisation has a negative ε₁ and an ε₂ under 0.05, it reflects light and hardly absorbs it, so its k counts as zero in the absorption, the onsets and the efficiency.", "The shift exceeds the gap that it corrects, so the strength of the absorption near the edge is uncertain. Where that absorption is strong, the index is uncertain too, even at long wavelengths. In a magnet one shift for all transitions is crude, and those within an ion's own shell, which colour many such crystals, are missing. Its magnetic order, with its orbitals, has less symmetry than the given structure, and so adds to any difference between polarisations. Domains, or warmth, would average that part out. If p, d or f levels of Bi form a band edge, spin–orbit coupling mixes them, which can brighten a weak or forbidden transition, though not one that parity forbids.", "The order of its spins splits polarisations that the given structure makes alike, so the spread of the onsets is unsure, and the birefringence may owe something to that order.", "The remaining notes are on the crystal's structure and ground state.", "Another structure of this formula, one from OQMD in space group P-3m1, lies 39 meV per atom below the crystal.", "Each spin is spread over several atoms or lies between them. The spin density's absolute value adds up to 1.11 μB per formula unit, and the moments within atomic spheres, without their signs, to 0.87. The state that counts as parallel spins has a net moment of 1.00 μB per formula unit.", "Where a spin is spread over several atoms, as here, the gap in r²SCAN was typically about half of HSE06's in our tests.", "By the formula's charges, its Bi has a partly filled s shell, so in the real crystal those ions may split into two valences, and have no moments. In our tests the lowest forms of BaBiO₃, SrBiO₃ and BiO₂ had two Bi sites and no moments."]}, "run_times": {"this_property": ["HSE06 single point (18 atoms, 32 k-points, spin-polarised): 67 s on 16 vCPUs (Intel Xeon).", "r²SCAN single point with independent-particle optics, 2 runs (18 atoms, 108 k-points, spin-polarised): 56 s (1 k-point for the optics, 27 empty bands) and 50 min (76 empty bands, k·p interpolation between the k-points) on 4 vCPUs (Intel Xeon).", "Together these used 3.7 vCPU-hours."]}}